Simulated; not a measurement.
{"formula": "Ca2AsP", "space_group": "P3m1", "property": "orbital make-up of the electronic states", "method": {"name": "r²SCAN+rVV10, with Löwdin's projections of the states", "program": "our DFT code", "known_error": "In our tests on 61 crystals, our DFT code and VASP agreed within 0.05 eV on a centre and 1 point on a share nine times in ten, but another choice of orbitals often changes a share by 10 to 60% of itself, and typically moves a centre by 0.1 eV, or by 0.3 for an early metal's d and 0.7 for a metal's p."}, "notes": ["Our DFT code projects the states on free atoms' orbitals, made orthogonal by Löwdin's method, and our own script averages over energy, so counts and shares are approximate.", "A shell's centre is the mean energy of the middle 80% of its filled states, over all its element's atoms, and its marks are the means around their 10% and 90% points. Its count includes its share of the bonds, so a formally empty shell has one too.", "Energies are from the valence-band top, and states are counted down to −17 eV. A shell may have gaps between its marks, so its centre is a mean and needn't be a level. Weight in a distant band can pull a mark far out, and the centre too.", "The shares of the highest filled and the lowest empty state are means over any states that are degenerate with them. Those within 0.3 eV can differ, since a flatter band nearby can outweigh that state.", "The rest of the states lies in shells that aren't named, such as most elements' outer s, or in no orbital, as between the atoms. Most metals' empty p shells aren't projected on, so their neighbours' counts and shares take in part of that weight.", "The empty d shell of Ca is projected on for the shares, and not for the counts.", "The d shell of Ca is wide enough to take in part of the neighbours' states, so its weight in the filled states can be too high."], "caution": "The crystal's structure or ground state is in some doubt; see the notes after the results.", "values": {"filled_shells": {"As 4s": {"electrons_per_atom": 1.8, "centre_eV": -10.43, "lower_mark_eV": -11.7, "upper_mark_eV": -7.4}, "As 4p": {"electrons_per_atom": 4.4, "centre_eV": -2.28, "lower_mark_eV": -4.5, "upper_mark_eV": -0.9}, "P 3p": {"electrons_per_atom": 4.5, "centre_eV": -2.39, "lower_mark_eV": -4.3, "upper_mark_eV": -1.0}}, "shares_within_0.3_eV_of_the_valence_band_top_percent": {"As 4p": 43, "P 3p": 34, "Ca 3d": 22, "the rest": 1}, "shares_within_0.3_eV_of_the_conduction_band_bottom_percent": {"As 4p": 31, "Ca 3d": 26, "P 3p": 24, "As 4s": 6, "the rest": 13}, "shares_of_the_highest_filled_state_percent": {"As 4p": 45, "P 3p": 36, "Ca 3d": 19, "the rest": 1}, "shares_of_the_lowest_empty_state_percent": {"As 4p": 29, "Ca 3d": 26, "P 3p": 21, "As 4s": 8, "the rest": 16}}, "structure": {"cell": {"a": 4.504, "c": 5.681}, "sites": [["Ca", "1a", 0, 0, 0], ["Ca", "1b", "1/3", "2/3", 0.4868], ["As", "1c", "2/3", "1/3", 0.7154], ["P", "1c", "2/3", "1/3", 0.2746]], "relaxed_in": "r²SCAN+rVV10", "starting_structure": "a calculated one from the Alexandria database"}, "ground_state": {"method": "r²SCAN+rVV10", "program": "our DFT code", "energy_above_hull_meV_per_atom": 38, "magnetic_order": "none"}, "notes_on_the_results": {"notes": ["The remaining notes are on the crystal's structure and ground state.", "Another structure of this formula, one from Alexandria in space group P-6m2, lies 21 meV per atom below the crystal.", "In r²SCAN+rVV10, a gap as narrow as this crystal's is often half the real one, or less."]}, "run_times": {"this_property": ["Our DFT code, r²SCAN+rVV10 single point with density of states, 2 runs (4 atoms, 320 k-points, 1,960-point k-mesh for the density of states): 23 s each on 4 vCPUs (AMD EPYC).", "Of these, the runs added for the analysis of the shells (methods run: r²SCAN+rVV10) used 92 vCPU-seconds.", "Of these, the runs added for the analysis of the band edges (methods run: r²SCAN+rVV10) used 92 vCPU-seconds.", "A calculation may also rest on runs that weren't added for it."]}}